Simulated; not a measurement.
{"formula": "BiFeO4", "space_group": "I4_1md", "property": "refractive index and optical absorption", "method": {"name": "r²SCAN+U by independent particles, moved to HSE06's gap, without excitons, local fields, phonons or spin–orbit coupling", "program": "dft", "known_error": "We have no test on magnets, and in our tests on 54 other crystals with direct gaps over 1.2 eV, it missed the refractive index measured below the gap by 3% on average."}, "notes": ["Spin–orbit coupling, which is left out, may change the gap and this spectrum.", "HSE06 can hold up moments and open a false gap in a compound that is really a metal, as many with one d electron or a mixed valence are.", "The onsets share the error of HSE06's gap. In our tests on 44 magnetic insulators of 3d metals, HSE06 missed the measured gap, mostly an edge of absorption, by 0.7 eV on average, and was usually too wide.", "The remaining notes are on the crystal's structure and ground state.", "The ground state's two gaps alone don't show whether spin–orbit coupling has inverted the bands.", "In our tests on oxides, the gap in r²SCAN with a U missed measured ones by 0.5 eV on average, and was about as often too wide as too narrow.", "r²SCAN+U can choose the wrong magnetic order, or give one to a crystal that really has none."], "caution": "Some of these results are doubtful; see the notes after them.", "values": {"refractive_index_at_long_wavelengths": 2.42, "electronic_permittivity": 5.85, "refractive_index_at_589_nm": 2.66, "refractive_index_at_589_nm_by_polarisation": {"across c": 2.61, "along c": 2.75}, "birefringence_at_long_wavelengths": 0.136, "birefringence_at_589_nm": 0.143, "abbe_number": null, "onset_of_direct_absorption_at_1_per_μm_eV": 1.77, "onset_above_band_gap_eV": 0.8, "onset_of_direct_absorption_at_10_per_μm_eV": 2.92, "direct_absorption_at_589_nm_per_μm": 2.9, "efficiency_of_an_ideal_solar_cell_0.5_μm_thick_by_direct_absorption_percent": 13.9}, "structure": {"cell": {"a": 6.758, "c": 6.381}, "sites": [["Bi", "4a", 0, 0, 0], ["Fe", "4a", 0, 0, 0.4835], ["O", "8b", 0, 0.3015, 0.5004], ["O", "8b", 0, 0.3111, 0.9858]], "relaxed_in": "r²SCAN+U (U = 2.5 eV on Fe)", "starting_structure": "a calculated one from the Open Quantum Materials Database"}, "ground_state": {"method": "r²SCAN+U", "program": "dft", "energy_above_hull_meV_per_atom": 43, "magnetic_order": "antiferromagnetic"}, "notes_on_the_results": {"notes": ["Every transition is moved up by 0.93 eV, which makes the least direct gap 1.19 eV, as in HSE06. The band gap in HSE06 is 0.97 eV, and without phonons nothing is absorbed between the two.", "The transition across r²SCAN+U's least direct gap, at Γ, is forbidden or nearly so: its Kane energy 2|p|²/m is under 0.01 eV. The first transition at that point whose mean Kane energy is 1 eV or more lies 1.08 eV higher.", "Direct absorption that is under 1 per μm, but can still matter in a thick piece, begins at the least direct gap of 1.19 eV.", "Some polarisation reaches 1 per μm at 1.74 eV, and at 1.98 eV all of them do, a spread of 0.25 eV. By axis, it is first reached at 1.74 eV across c and 1.98 eV along c.", "Up to 8 eV, the mean ε₂, smoothed, has peaks of 7.1 at 5.0 eV and 4.7 at 6.8 eV.", "Light of 589 nm lies above the direct gap, so the index there is the real part of a complex one, which we haven't tested and which can change fast with the wavelength. The mean index rises by 0.0733 from 656 to 486 nm, for an Abbe number of 22.6, which doesn't count, since the crystal absorbs at or near those wavelengths.", "Sunlight (AM1.5G) offers 49.9 mA/cm² above the band gap of 0.97 eV, of which a film 500 nm thick on a mirror, with no reflection at its front, absorbs 22.9. With only the radiative loss of a perfect absorber with that gap, a film's efficiency would be 13.9%. That is as uncertain as the absorption near the edge.", "The shift exceeds the gap that it corrects, so the strength of the absorption near the edge is uncertain. Where that absorption is strong, the index is uncertain too, even at long wavelengths. In a magnet one shift for all transitions is crude, and those within an ion's own shell, which colour many such crystals, are missing. With Bi, spin–orbit coupling could lower the edge by as much as 1.2 eV. If p, d or f levels of Bi form a band edge, spin–orbit coupling mixes them, which can brighten a weak or forbidden transition, though not one that parity forbids, and can shrink the spread between polarisations."]}, "run_times": {"this_property": ["HSE06 single point with band energies, 2 runs (12 atoms, 45 k-points, bands at 1 k-point, spin-polarised): 4.8 to 6.3 min each on 16 vCPUs (Intel Xeon).", "PBEsol+U single point, 2 runs (12 atoms, 3×3×3 k-mesh, spin-polarised): 9 to 10 s each on 4 vCPUs (Intel Xeon).", "PBEsol+U search for the lowest filling of the orbitals (12 atoms, 3×3×3 k-mesh, spin-polarised, light settings): 7 s on 4 vCPUs (Intel Xeon).", "r²SCAN+U single point with independent-particle optics, 2 runs (12 atoms, 256 k-points, spin-polarised): 80 s (1 k-point for the optics, 25 empty bands) and 11 min (44 empty bands) on 4 vCPUs (AMD EPYC).", "Together these used 3.8 vCPU-hours."]}}